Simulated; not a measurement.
{"property": "core-level binding energies and their shifts (XPS)", "surface": "bare Ru(0001)", "species": "What this step leaves on the surface.", "step": "Further dissociation, on bare Ru(0001): first WF₆ dissociates at its bond to F; then the fragment gives F to the face; and in this step the fragment gives F to the face", "equation": "WF₄* → WF₃* + F*", "notation": "A star marks what is bound to the surface.", "molecules": ["WF₆, tungsten hexafluoride"], "structure_from": "r²SCAN+rVV10 in our DFT code relaxed it, after a search with a learned potential. In that functional the step's energy is +0.67 eV, where a negative one is downhill. That doesn't show that the step occurs, and the product may have lower forms.", "series": ["Core levels after a step on several surfaces: first WF₆ dissociates at its bond to F; then the fragment gives F to the face; and in this step the fragment gives F to the face, changing the surface", "Core levels after a step on bare Ru(0001): WF₆ loses one F after another, the first as it arrives from the gas, changing the number of ligands already lost"], "slab": "The slab was cut from the bulk crystal, with 4 atomic layers. The lowest 2 are held at the bulk's places. Here its cell has 64 Ru, W and 6 F in all, on 1.01 nm², which makes 0.99 of the added species per nm².", "definition": "A binding energy is the energy that takes one electron out of that atom's core shell, with the other electrons relaxed and the nuclei held, as in the main line of an X-ray photoelectron spectrum (XPS). It counts from the Fermi level. For a shift from a gas, the clean face's work function is added. A shift is this line less the other, so that a positive one is a higher binding energy. Its initial-state part is the change in the depth of the shell's Kohn–Sham level without a hole, and its final-state part is the rest, which is negative where the hole is better screened. Satellites, multiplets and vibrations are left out.", "method": "Plane-wave PAW DFT in VASP 6.6.1, in r²SCAN, RPBE and PBEsol, all on that one structure, with a cutoff of 450 eV, real-space projectors, Gaussian smearing of 0.15 eV, a shifted 3×3 mesh, and the Coulomb kernel cut off across the vacuum. The PAW files are Ru, W_sv_GW and F. Each energy is the difference of two self-consistent total energies, with and without the hole (ΔSCF). The hole is spherical and has no spin, and the rest of the core is frozen. The runs have no spin. The electron goes to the Fermi level. Our own classical correction, for a charge and its mirror image with the calculated dipole, takes out the repulsion of the hole's periodic images. Charges are Bader's, from critic2, and count the hole's own. They're only a rough guide to a shift, since a hole makes its atom's basin swell, and the border between two atoms of one element moves easily. So a species' gain of Bader electrons overstates what the hole draws from the slab, most of all where its atom is bonded to the surface. A bond here is a distance within about 0.4 Å of the sum of two covalent radii.", "scale": "The calculation gives only differences, so each functional is made to match one measured line of each element, which no shift depends on: W 4f7/2 at 31.4 eV from the Fermi level in tungsten (as given by the X-Ray Data Booklet); F 1s at 694.31 eV in HF gas (as given by Beach, 1985); Ru 3d5/2 at 280 eV from the Fermi level in ruthenium (as given by the X-Ray Data Booklet).", "known_errors": "Our lab check was on faces of metals, clean and with atoms or small molecules. r²SCAN missed 19 measured shifts of the substrate's own top atoms by 0.07 eV on average, or 20% of their mean size (RPBE by 0.06 eV and PBEsol by 0.06 eV), and by 0.1 at most, and had the right sign in 15 of the 15 of 0.2 eV or more. It missed 34 binding energies by 0.20 eV on average, or 0.05% (RPBE by 0.26 eV and PBEsol by 0.27 eV), and by 0.7 at most. In a change of those from one species or surface to another it missed by 0.29 eV, or 23% of the changes' mean size. That met our own marks. It had no case like this one, with such a species on this sort of substrate, so these values' errors may be larger. A transition metal's own line in a compound is less sure: r²SCAN missed 6 measured shifts of Ti, Cr, Fe and Co between gases by 0.45 eV on average, or 18% (HSE06 by 0.30 eV). The scale of W is set in a metallic crystal, and carries over to other materials less well. On such scales r²SCAN's binding energies of gases were off from measurements by -0.1 to +0.1 eV for Sn, -1.2 to -0.3 eV for Ti, -1.1 to -0.3 eV for Cr, +0.3 to +0.4 eV for Fe and +0.2 to +0.9 eV for Co (at most 0.3%), and no other element was tested. A distance between such a line and another element's has that error too, and shifts between like compounds should be surer. On the molecules by which we chose the PAW files, r²SCAN's shifts differed on average from those of all-electron PySCF, whose whole core relaxes, by 0.07 eV for W (1%; 4 molecules; 0.03 eV in the final-state part alone), 0.03 eV for F (3%; 8 molecules; 0.01 eV in the final-state part alone) and 0.34 eV for Ru (5%; 3 molecules; 0.07 eV in the final-state part alone). In tests on Al, Cu or Ru, a line moved by 0.02 eV on average and 0.07 at most with the holes twice as far apart, at the same coverage (6 holes, in PBEsol); by 0.01 eV on average and 0.02 at most with a finer k-mesh (6 holes, in PBEsol); by 0.04 eV on average and 0.14 at most with a cutoff of 600 eV and exact projectors (6 holes, in r²SCAN). At the top of a tall species the holes' distance moved one by 0.11 eV. No thicker slab of a metal was tested. No shift of a surface species from a free molecule was checked against measurements, and such a one also has the error of the face's vacuum level. The lines are for this coverage, and include the field of the species in the other cells. In three PBEsol tests outside metals, a quarter of the coverage moved a line by 0.14 to 0.37 eV, or 14 to 27% of the species' change to the vacuum level. A line also depends on its structure: bonds 0.02 Å shorter moved one molecule's Hf 4f by 0.22 eV.", "substrate": {"about": "Its own lines are of a hole in a supercell of 96 atoms of the bulk crystal, at the slab's calculated lattice. The scales' crystals have lattices of their own, so even a pure metal's line can differ a little from the one that sets its scale.", "binding_energy_eV": {"Ru 3d5/2": {"r²SCAN": 279.99, "RPBE": 280.0, "PBEsol": 279.99}}, "clean_face's_work_function_eV": {"r²SCAN": 5.05, "RPBE": 4.87, "PBEsol": 5.17}, "work_function_with_the_species_in_r²SCAN_eV": 6.07}, "lines": [{"line": "W 4f7/2", "atom": "W1", "which_is": "W in F3W, bonded to 3 F, and to 2 Ru of the surface", "atoms_like_it_with_itself": 1, "bond_lengths_ang": {"F": [1.88, 1.95, 1.96], "surface Ru": [2.37, 2.4]}, "height_over_the_clean_face's_outermost_heavy_atom_ang": 1.9, "binding_energy_eV": {"r²SCAN": 32.55, "RPBE": 32.46, "PBEsol": 32.45}, "shifts": [{"from": "free WF6's W bonded to 6 F", "eV": {"r²SCAN": -8.27, "RPBE": -7.85, "PBEsol": -7.56}, "initial-state_part_in_r²SCAN_eV": -3.96, "final-state_part_in_r²SCAN_eV": -4.31}], "in_r²SCAN": {"bader_charge_without_and_with_the_hole_e": [1.84, 1.42], "species'_gain_of_bader_electrons_with_the_hole": 1.31, "correction_for_the_hole's_images_already_included_eV": 0.0}}, {"line": "F 1s", "atom": "F2", "which_is": "F, bonded to 3 Ru of the surface", "atoms_like_it_with_itself": 3, "bond_lengths_ang": {"surface Ru": [2.21, 2.25, 2.25]}, "height_over_the_clean_face's_outermost_heavy_atom_ang": 1.6, "binding_energy_eV": {"r²SCAN": 683.15, "RPBE": 683.19, "PBEsol": 683.31}, "shifts": [{"from": "free WF6's F bonded to W", "eV": {"r²SCAN": -5.2, "RPBE": -5.08, "PBEsol": -4.86}, "initial-state_part_in_r²SCAN_eV": -1.64, "final-state_part_in_r²SCAN_eV": -3.56}], "in_r²SCAN": {"bader_charge_without_and_with_the_hole_e": [-0.64, -0.04], "species'_gain_of_bader_electrons_with_the_hole": 0.46, "range_of_the_like_atoms'_initial-state_shifts_from_this_one_eV": [-0.05, 0.09], "correction_for_the_hole's_images_already_included_eV": -0.01}}, {"line": "F 1s", "atom": "F3", "which_is": "F in F3W, bonded to W, and to Ru of the surface", "atoms_like_it_with_itself": 2, "bond_lengths_ang": {"W": [1.96], "surface Ru": [2.22]}, "height_over_the_clean_face's_outermost_heavy_atom_ang": 2.2, "binding_energy_eV": {"r²SCAN": 684.11, "RPBE": 684.11, "PBEsol": 684.21}, "shifts": [{"from": "free WF6's F bonded to W", "eV": {"r²SCAN": -4.24, "RPBE": -4.16, "PBEsol": -3.96}, "initial-state_part_in_r²SCAN_eV": -1.19, "final-state_part_in_r²SCAN_eV": -3.05}], "in_r²SCAN": {"bader_charge_without_and_with_the_hole_e": [-0.66, -0.03], "species'_gain_of_bader_electrons_with_the_hole": 0.7, "range_of_the_like_atoms'_initial-state_shifts_from_this_one_eV": [0.0, 0.18], "correction_for_the_hole's_images_already_included_eV": -0.01}}, {"line": "F 1s", "atom": "F4", "which_is": "F in F3W, bonded to W", "atoms_like_it_with_itself": 1, "bond_lengths_ang": {"W": [1.88]}, "height_over_the_clean_face's_outermost_heavy_atom_ang": 3.8, "binding_energy_eV": {"r²SCAN": 683.52, "RPBE": 683.61, "PBEsol": 683.65}, "shifts": [{"from": "free WF6's F bonded to W", "eV": {"r²SCAN": -4.82, "RPBE": -4.66, "PBEsol": -4.52}, "initial-state_part_in_r²SCAN_eV": -2.29, "final-state_part_in_r²SCAN_eV": -2.53}], "in_r²SCAN": {"bader_charge_without_and_with_the_hole_e": [-0.62, 0.02], "species'_gain_of_bader_electrons_with_the_hole": 0.91, "correction_for_the_hole's_images_already_included_eV": -0.12}}, {"line": "Ru 3d5/2", "atom": "Ru5", "which_is": "surface Ru bonded to 9 Ru, and to F of the species", "atoms_like_it_with_itself": 11, "bond_lengths_ang": {"Ru": "2.56 to 2.77", "species F": [2.25]}, "height_over_the_clean_face's_outermost_heavy_atom_ang": 0.0, "binding_energy_eV": {"r²SCAN": 279.75, "RPBE": 279.75, "PBEsol": 279.78}, "shifts": [{"from": "the substrate's own line", "eV": {"r²SCAN": -0.25, "RPBE": -0.24, "PBEsol": -0.21}, "initial-state_part_in_r²SCAN_eV": -0.17, "final-state_part_in_r²SCAN_eV": -0.08}], "in_r²SCAN": {"bader_charge_without_and_with_the_hole_e": [0.16, -0.13], "range_of_the_like_atoms'_initial-state_shifts_from_this_one_eV": [-0.05, 0.1], "correction_for_the_hole's_images_already_included_eV": 0.0}}, {"line": "Ru 3d5/2", "atom": "Ru6", "which_is": "surface Ru bonded to 9 Ru, and to W of the species", "atoms_like_it_with_itself": 2, "bond_lengths_ang": {"Ru": "2.59 to 2.94", "species W": [2.37]}, "height_over_the_clean_face's_outermost_heavy_atom_ang": 0.1, "binding_energy_eV": {"r²SCAN": 279.71, "RPBE": 279.71, "PBEsol": 279.7}, "shifts": [{"from": "the substrate's own line", "eV": {"r²SCAN": -0.29, "RPBE": -0.29, "PBEsol": -0.3}, "initial-state_part_in_r²SCAN_eV": -0.4, "final-state_part_in_r²SCAN_eV": 0.11}], "in_r²SCAN": {"bader_charge_without_and_with_the_hole_e": [-0.21, -0.5], "range_of_the_like_atoms'_initial-state_shifts_from_this_one_eV": [0.0, 0.08], "correction_for_the_hole's_images_already_included_eV": 0.0}}], "agreement_of_the_functionals": {"shifts_whose_sign_they_agree_on": 6, "shifts_whose_sign_they_disagree_on": 0, "their_mean_span": "0.28 eV, or 7% of the shifts' mean size"}, "clean_face's_top_atoms'_binding_energies_in_r²SCAN_eV": ["Ru bonded to 9 Ru, 0.0 Å deep: 279.65", "Ru bonded to 12 Ru, 2.0 Å deep: 280.16"], "structure": {"about": "In Å, with z along the outward normal. The atoms with lines are numbered, and the rest of the species and the slab's nearest atoms follow.", "cell_ang": [[10.788, 0.0, 0.0], [-5.394, 9.343, 0.0], [0.0, 0.0, 21.0]], "atoms": ["W1 0.00 0.00 0.00", "F2 2.71 3.79 -0.32", "F3 0.04 -1.95 0.26", "F4 -0.09 -0.02 1.88", "Ru5 4.02 4.62 -1.95", "Ru6 -1.44 -0.09 -1.88", "F 0.03 1.94 0.26", "F 2.67 -3.92 -0.31", "F -4.07 1.58 -0.31", "Ru -5.34 2.26 -1.96", "Ru 0.02 2.28 -1.91", "Ru 1.40 -4.69 -1.96", "Ru 2.73 2.30 -1.95", "Ru 0.00 -2.38 -1.92", "Ru 2.73 -2.40 -1.94", "Ru -2.72 2.26 -1.97", "Ru 1.39 4.61 -1.95", "Ru 4.04 -4.70 -1.94", "Ru -4.03 -0.04 -1.94", "Ru 1.50 -0.08 -1.87", "Ru 5.41 5.39 -3.96", "Ru 4.07 3.07 -3.99", "Ru 2.71 5.40 -4.00", "Ru -1.33 -1.60 -4.00", "Ru -2.70 -2.37 -1.95", "Ru -2.69 0.74 -4.05", "Ru 0.02 0.72 -4.00", "Ru 4.05 -0.07 -1.95", "Ru -5.36 -2.37 -1.96"]}, "run_times": ["the ground state of a slab in VASP, in PBEsol and then RPBE and then r²SCAN (71 atoms): 3,225 s on 16 vCPUs (AMD EPYC).", "a core hole of a slab in VASP, in PBEsol and then RPBE and then r²SCAN, 6 runs (71 atoms): 1,952 to 4,426 s each on 16 vCPUs (AMD EPYC, Intel Xeon)."]}